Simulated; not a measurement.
{"formula": "Fe4Pt5Zn", "space_group": "P4/mmm", "property": "orbital make-up of the electronic states", "method": {"name": "r²SCAN, with Löwdin's projections of the states", "program": "our DFT code", "known_error": "In our tests on 61 crystals, our DFT code and VASP agreed within 0.05 eV on a centre and 1 point on a share nine times in ten, but another choice of orbitals often changes a share by 10 to 60% of itself, and typically moves a centre by 0.1 eV, or by 0.3 for an early metal's d and 0.7 for a metal's p."}, "notes": ["Our DFT code projects the states on free atoms' orbitals, made orthogonal by Löwdin's method, and our own script averages over energy, so counts and shares are approximate.", "A shell's centre is the mean energy of the middle 80% of its filled states, over all its element's atoms, and its marks are the means around their 10% and 90% points. Its count includes its share of the bonds, so a formally empty shell has one too.", "In our tests against measurement (in arXiv:1505.05245 and arXiv:2007.11150), r²SCAN put the d states of Zn and Cd 1.6 to 3.2 eV too high.", "Energies are from the Fermi level, and states are counted down to −12 eV, or −17 for Zn 3d. A shell may have gaps between its marks, so its centre is a mean and needn't be a level. Weight in a distant band can pull a mark far out, and the centre too.", "Densities of states are of both spins, and are converged to about 5%, except beside narrow peaks and in dips. Those at the Fermi level are averaged over about 0.1 eV, so beside a steep edge they take in its tail.", "The rest of the states lies in shells that aren't named, such as most elements' outer s, or in no orbital, as between the atoms. Most metals' empty p shells aren't projected on, so their neighbours' counts and shares take in part of that weight.", "These states are calculated without spin–orbit coupling, which would split Pt 5d.", "The remaining notes are on the crystal's structure and ground state.", "r²SCAN puts the magnetic metals Cr, Fe and Co too low in energy beside many of their compounds, so one that has been made can seem unstable, most of all where that element is among its competing phases.", "r²SCAN can give a metal moments that are too large, or that the real one lacks, and can choose the wrong order."], "values": {"filled_shells": {"Fe 3d": {"electrons_per_atom": 6.5, "centre_eV": -3.36, "lower_mark_eV": -5.6, "upper_mark_eV": -0.7}, "Pt 5d": {"electrons_per_atom": 9.1, "centre_eV": -3.75, "lower_mark_eV": -6.1, "upper_mark_eV": -1.5}, "Zn 3d": {"electrons_per_atom": 10.0, "centre_eV": -7.51, "lower_mark_eV": -8.0, "upper_mark_eV": -6.2}}, "states_at_the_fermi_level_per_eV_per_atom": 0.54, "mean_states_per_eV_per_atom_in_ranges_from_the_fermi_level": {"−1.5 to 0 eV": 0.76, "−0.3 to 0 eV": 0.62, "0 to 0.3 eV": 0.46, "0 to 1.5 eV": 0.73}, "shares_at_the_fermi_level_percent": {"Fe 3d": 60, "Pt 5d": 21, "the rest": 19}, "states_at_the_fermi_level_per_eV_per_atom_of_its_element": {"Fe 3d": 0.82, "Pt 5d": 0.23, "Zn 3d": 0.008}}, "structure": {"cell": {"a": 2.756, "c": 18.362}, "sites": [["Fe", "2g", 0, 0, 0.1004], ["Fe", "2g", 0, 0, 0.301], ["Pt", "1c", 0.5, 0.5, 0], ["Pt", "2h", 0.5, 0.5, 0.2008], ["Pt", "2h", 0.5, 0.5, 0.4003], ["Zn", "1b", 0, 0, 0.5]], "relaxed_in": "r²SCAN", "starting_structure": "a calculated one from the Alexandria database"}, "ground_state": {"method": "r²SCAN", "program": "our DFT code", "energy_above_hull_meV_per_atom": 4, "magnetic_order": "ferromagnetic"}, "notes_on_the_results": {"notes": ["Within 1.5 eV of the Fermi level the density of states, per eV and atom and averaged over about 0.1 eV, is highest (1.16) at −1.35 eV. Within 1.5 eV of the Fermi level it is lowest (0.41) at +0.35 eV."]}, "run_times": {"this_property": ["Our DFT code, r²SCAN single point with density of states (10 atoms, 507 k-points, 2,304-point k-mesh for the density of states, spin-polarised): 52 s on 16 vCPUs (AMD EPYC)."]}}